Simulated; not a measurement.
{"formula": "SrAuGa2Al", "space_group": "Imm2", "property": "optical response and colour of a metal", "method": {"name": "r²SCAN", "program": "dft", "known_error": "In our tests on 21 metals, its reflectance near 633 nm missed the measured one by 4 percentage points in the median, but by 19 to 28 in copper, TiN and AuAl₂, and in an earlier test by 38 in VN."}, "notes": ["The spectrum is that of independent particles, without local fields or spin–orbit coupling. The free electrons' damping isn't calculated, but taken as 0.1 eV. The transitions between bands are smeared by 0.1 eV, and their lifetimes, which would smooth peaks and dips, are left out.", "A reflectance is a flat surface's at normal incidence, and the colour is that of its mirror reflection in daylight. They and ε are means over polarisations. The film is free-standing and has that mean ε, and the sunlight is AM1.5G. The sphere is far smaller than the wavelength, and a value for a range is a mean over photon energy. The dip is the lowest clear local minimum from 390 to 750 nm, and its place is only rough.", "r²SCAN puts the filled d bands of Au too high, so any transitions from them begin too low, in a true metal by some tenths of an eV.", "The lowest plasmon is taken as the first energy at which ε₁ rises through zero with an ε₂ under 2, or under 5 if that zero is sharp. The strongest peak of energy loss can lie far higher. Over 8 eV ε₁ often grazes zero, so the plasmon can be many eV wide, and another zero could have counted. Its energy hasn't been tested against measurement."], "values": {"unscreened_plasma_energy_of_free_electrons_eV": 5.64, "least_unscreened_plasma_energy_over_polarisations_eV": 5.25, "polarisation_of_plasmon_and_onset": "along a", "lowest_plasmon_eV": 13.14, "interband_onset_eV": null, "reflectance_percent": {"450 nm": 52, "550 nm": 60, "633 nm": 59, "650 nm": 59}, "permittivity_at_633_nm": {"ε1": -6.8, "ε2": 23}, "dip_in_reflectance": {"wavelength_nm": 440, "reflectance_percent": 52}, "interband_ε2": {"0.5 eV": 34, "0.75 eV": 21, "1 eV": 19, "1.25 eV": 19, "1.5 eV": 22, "2 eV": 22, "3 eV": 14, "5 eV": 5.2}, "plasmonic_quality_−ε1/ε2_at_633_nm": 0.29, "colour_CIELAB": {"L*": 82, "a*": -3, "b*": 5, "C*": 6}, "sunlight_absorbed_by_an_opaque_piece_percent": 38, "daylight_through_a_10_nm_film_percent": 23, "width_of_hyperbolic_range_eV": 0.0, "absorption_of_a_small_sphere_in_water_um2_per_um3": {"400 to 700 nm": 15, "700 to 1350 nm": 6.1}, "mean_interband_ε2_from_800_to_2500_nm": 21}, "structure": {"cell": {"a": 4.279, "b": 4.341, "c": 11.285}, "sites": [["Sr", "2a", 0, 0, 0], ["Au", "2a", 0, 0, 0.3784], ["Ga", "2a", 0, 0, 0.6099], ["Ga", "2b", 0, 0.5, 0.2459], ["Al", "2b", 0, 0.5, 0.7489]], "relaxed_in": "r²SCAN", "starting_structure": "a calculated one from the Alexandria database"}, "ground_state": {"method": "r²SCAN", "program": "dft", "energy_above_hull_meV_per_atom": 0, "magnetic_order": "none"}, "notes_on_the_results": {"notes": ["The free electrons' plasma energy is 5.64 eV (5.9 along a, 5.8 along b and 5.2 along c). The plasmon is given for light polarised along a, where the crystal conducts best. That polarisation's ε₁ first rises through zero at 1.19 eV, but with an ε₂ of 22 that is too damped to count as a plasmon. The lowest zero that is sharp, or has little loss, is the plasmon at 13.14 eV.", "Up to 8 eV, the mean ε₂ of the transitions between bands has local peaks of 37 at 0.4 eV and 30 at 1.7 eV. For light polarised along a, the ε₂ of the transitions between bands is already over 1 at 0.3 eV, the lowest energy that is looked at, so no onset is given. A clear window, in which it stays under 1 just above the plasmon, is looked for only where the plasmon lies under 5 eV.", "At 633 nm, by axis, ε is −13 + 31i along a, −11 + 27i along b and 3.5 + 12i along c. Depending on the polarisation, it reflects 69% along a, 67% along b and 41% along c, a contrast of 28 points.", "The absorption of a small sphere of it in water has no strong, clear peak between 0.5 and 5 eV, but rises to 105 μm² per μm³ by 5 eV. The sphere's plasmon needs ε₁ near −3.5 and a small ε₂.", "From 1.83 eV to 2.87 eV, ε₁ is negative for one polarisation and positive for another, and that is the widest of several such stretches. But to count as hyperbolic it has to be larger in size than ε₂ in both, and no such range is 0.05 eV wide. Within that stretch it comes nearest at 2.08 eV, where ε is −15 + 25i along a, −11 + 23i along b and 5.0 + 14i along c."]}, "run_times": {"this_property": ["r²SCAN single point with independent-particle optics (5 atoms, 576 k-points, 66 bands, k·p interpolation between the k-points): 56 s on 4 vCPUs (AMD EPYC)."]}}